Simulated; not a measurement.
{"film": "amorphous In–Ga–Zn oxide (In:Ga:Zn = 4:2:3)", "defect": "an oxygen vacancy", "method": "Plane-wave PAW DFT in VASP 6.6.1, with the potentials In_d, Ga_d_GW, Zn, O and H, at 450 eV, in a periodic amorphous cell of about 72 metal atoms, made self-consistent at the one k-point (¼, ¼, ¼). Each run begins with a rough one in PBEsol, which in a charged cell gives a BRMIX warning, as it starts from neutral atoms. Every run is a single point at a structure that r²SCAN relaxed in our DFT code, in a cell that a learned potential had quenched. A defect's structure is a minimum from a search about one site. It needn't be the lowest there, nor its charge the stable one. The cell has one defect for about 100 O, and a uniform background cancels any charge. Its O are matched to the perfect film's by the least movement, which also names any vacant site, and a distance from the defect is from the nearest of that site and its H. r²SCAN and LAK are meta-GGAs, and HSE06 is a screened hybrid. A shift is a core electron's binding energy, as XPS sees it, less its element's mean in the perfect cell. An initial-state shift has no hole, and is that of the depth of r²SCAN's 1s level, for the metals too. A shift with the hole comes from the cost in total energy of taking an electron from one atom's O 1s, In 3d, Ga 2p or Zn 2p shell and out of the cell, while the valence electrons relax, without spin, and the atoms and the other core electrons are held. That cost less the 1s level's depth is set against its mean over eight O, or two atoms of that metal, drawn at random from the perfect cell, and the difference is added to the initial-state shift. A defect's cell is aligned with the perfect one on the levels of the half of the atoms that lie furthest from the defect. The atoms described are any hydroxyl's O, the nearest metal to any H on metal and, where electrons are trapped, the nearby metal or pair of metals whose spheres gain most s electrons in r²SCAN. Beside an H, those must also match the metals that hold the electrons in our DFT code. If that leaves no O or no metal, the most changed one is added, which is that within 4 Å whose 1s level the defect moves most, up or down. In, Ga and Zn count as bonded to O within 2.65, 2.35 and 2.5 Å, and to H within 2.45, 2.2 and 2.25, and H to O within 1.3.", "film's_making": "The film is modelled by 6 cubic, periodic and stoichiometric cells of 168 atoms, with no surface and no hydrogen of their own. A learned potential cooled each from a melt, at 10 K/ps from 1,900 to 700 K, at no pressure. 2 more of this film's cells were dropped for beginning to crystallise. r²SCAN relaxed the cells to zero pressure, though a cube keeps a shear stress of about 1 GPa, and aged them: it put a vacancy (neutral, and +2) or a proton at each O, or a hydride beside each metal atom, relaxed, undid that and relaxed again, and kept any form that was over 0.04 eV lower with no O–O or metal–metal bond. A wider search can still find lower ones. A sputtered or ALD film isn't made so, and its structure may differ.", "known_errors": "An initial-state shift can have the wrong sign beside a defect: in our first 450 or so defects, r²SCAN's hole added 0.4 to 1.0 eV at a hydroxyl, and took 0.3 to 1.0 eV from a metal with trapped electrons, 0.2 ± 0.1 from a hydride's metal and 0.1 ± 0.2 from an O beside a vacancy. Beside a charged defect that was alone, with no free carriers, the shifts would be roughly 0.2 eV higher for each positive charge and lower for each negative one, which can be 100% of them, and that isn't added. The few drawn atoms leave the zero of the shifts with a hole unsure by about 0.04 eV, or 8% of a shift of 0.5 eV. In five defects' cells, a cutoff of 600 eV or four k-points moved r²SCAN's shifts by at most 0.01 eV, or 2% of their mean size. Between gases, such shifts were within about 5% of those of PySCF with all electrons, though each metal had only two or three gases. No larger cell was tried, and no second code has repeated a film.", "lab_check": "Against hydroxyls' measured O 1s shifts in eight crystalline hydroxides and oxyhydroxides, r²SCAN's were 14% (0.16 eV) off on average, mostly too small, which passes our bar of 25%. LAK's and HSE06's were 12% off. In amorphous InGaZnO₄, ZnGa₂O₄ and ZnAl₂O₄, seven separations of O 1s from a metal's line, less the same in that metal's own oxide, were 92% (0.23 eV) off in r²SCAN, which misses that bar, though the sources themselves scatter by 0.1 to 0.3 eV. The shifts of metal–metal bonds in GaSe and InSe had the right sign and were 33% too small, but are too few for a test. No shift at a vacancy or a hydride was checked.", "series": "XPS shifts: oxygen vacancies in amorphous In–Ga–Zn oxide (In:Ga:Zn = 4:2:3)", "cell": {"name": "cell 3, site 147", "atoms_with_no_defect": "In32 Ga16 Zn24 O96", "side_Å": 13.0, "film's_density_g/cm³": 6.04}, "charge": "+2", "metals_about_the_vacant_site_in_the_perfect_film": "InGaZn", "atoms_within_4_Å_of_the_defect_or_described_below,_by_their_numbers_in_this_cell,_xyz_in_Å": "the vacant site: 0.00 0.00 0.00; O 152: -1.87 0.13 0.77; Zn 68: -0.76 1.72 0.92; Ga 41: -1.94 -1.44 -0.11; In 23: 2.09 -0.05 -1.34; O 119: 2.33 0.85 0.52; In 4: 1.53 -0.01 2.54; Zn 64: -1.15 0.72 -2.65; O 122: -2.20 -0.77 -1.88; O 134: 0.02 1.39 2.68; O 130: 0.29 3.06 0.17; O 83: 0.83 0.49 -2.93; O 142: -0.96 -2.91 -0.71; O 154: 2.16 -2.10 -1.25; O 126: 0.36 -1.54 3.29; O 163: 2.91 -1.45 1.96; O 132: -1.51 2.54 -2.38; Zn 48: -3.51 1.26 0.95; O 133: -2.40 2.55 1.80; In 9: 2.30 3.16 0.60", "atoms": [{"line": "O 1s of atom 119", "is": "the most changed O within 4 Å", "neighbours_(and_how_many_O_each_metal_has)": "Zn at 2.02 Å (5 O), In at 2.09 Å (4 O), In at 2.32 Å (5 O), In at 2.33 Å (5 O)", "from_the_defect_Å": 2.53, "in_the_perfect_film": "Zn at 1.95 Å (5 O), In at 2.14 Å (5 O), In at 2.26 Å (5 O), In at 2.28 Å (5 O)", "moved_from_there_Å": 0.21, "initial-state_shift_in_r²SCAN_eV": 0.54, "of_which_the_change_from_the_perfect_film_eV": 0.39, "shift_with_the_hole_eV": {"r²SCAN": 0.12, "LAK": 0.11, "HSE06": 0.15}}, {"line": "In 3d of atom 23", "is": "the most changed metal within 4 Å", "neighbours": "O at 2.06, 2.09, 2.09 and 2.13 Å; nearest metal Zn at 3.20 Å", "from_the_defect_Å": 2.48, "in_the_perfect_film": "O at 2.08, 2.12, 2.14, 2.18 and 2.29 Å; nearest metal Zn at 3.30 Å", "moved_from_there_Å": 0.3, "initial-state_shift_in_r²SCAN_eV": 0.66, "of_which_the_change_from_the_perfect_film_eV": 0.44, "shift_with_the_hole_eV": {"r²SCAN": 0.55, "LAK": 0.55, "HSE06": 0.64}}], "other_atoms_within_4_Å": {"columns": "the atom (and its neighbours), its distance from the defect in Å, its initial-state shift in r²SCAN, and the change in that from the perfect film, in eV", "rows": ["O 152 (GaZn2) 2.03 0.01 0.14", "Zn 68 (4 O) 2.10 -0.18 0.07", "Ga 41 (4 O) 2.42 0.03 0.14", "In 4 (5 O) 2.97 -0.22 0.12", "Zn 64 (4 O) 2.97 0.32 0.29", "O 122 (InGaZn2) 2.99 0.32 0.16", "O 134 (In2Zn2) 3.02 -0.45 0.11", "O 130 (In2Zn) 3.08 -0.09 0.11", "O 83 (In2Zn2) 3.08 0.71 0.35", "O 142 (InGa2) 3.15 0.10 -0.10", "O 154 (In2Zn) 3.26 0.09 0.18", "O 126 (In3) 3.65 -0.45 0.04", "O 163 (In3Zn) 3.79 -0.25 0.08", "O 132 (InZn2) 3.79 -0.34 -0.02", "Zn 48 (4 O) 3.85 0.26 0.33", "O 133 (InZn3) 3.94 -0.40 -0.38", "In 9 (5 O) 3.96 -0.39 0.08"]}, "initial-state_shifts_in_r²SCAN_of_the_cell's_95_O": {"mean_change_from_the_perfect_film_of_the_12_within_4_Å_eV": 0.09, "greatest_eV": {"here": 1.16, "at_the_same_sites_in_the_perfect_film": 1.06}, "number_over_+0.8_eV": {"here": 3, "at_the_same_sites_in_the_perfect_film": 2}}, "rough_addition_to_the_shifts_beside_the_defect_if_it_were_alone,_with_no_background_or_free_carriers,_as_a_point_charge_in_the_film's_calculated_static_permittivity_eV": 0.39, "mean_seconds_for_one_hole_on_16_vCPUs,_with_the_last_two_starting_from_r²SCAN's_orbitals": {"the start in PBEsol": 302, "r²SCAN": 517, "LAK": 602, "HSE06": 2994}, "run_times": ["r²SCAN ground state, with core levels and field gradients, in VASP, 2 runs (167 to 168 atoms): 628 to 706 s each on 16 vCPUs (AMD EPYC, Intel Xeon).", "single points with a core hole in r²SCAN, then LAK, then HSE06, in VASP, 2 runs (167 atoms): 4,219 to 4,614 s each on 16 vCPUs (AMD EPYC).", "LAK ground state, with core levels and field gradients, in VASP (167 atoms): 783 s on 16 vCPUs (AMD EPYC).", "HSE06 ground state, with core levels and field gradients, in VASP (167 atoms): 3,145 s on 16 vCPUs (AMD EPYC)."]}